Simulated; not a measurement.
{"formula": "Sr2Rh5Cu5", "space_group": "Pmmm", "property": "magnetic ground state among collinear orders", "method": {"name": "r²SCAN", "program": "dft", "known_error": "On metals with no moment on V to Ni or in an f shell in our tests, it told rightly whether a magnet has a net moment or is an antiferromagnet in 4 of 7, gave moments to 7 of 18 that have no magnetic order, and made weak magnets' moments several times too large. Its competing phases and elements may have used any of our builds. Put on one zero, their energies agreed within 0.13 meV per atom in nine of ten, but about one magnetic run in fifty ended in another state."}, "notes": ["The moments are spins alone, and a site's is that within a sphere whose radius is about 0.4 of its atom's shortest bond.", "A label such as Rh1 counts that element's sites, in the structure's order."], "caution": "Some of these results are doubtful; see the notes after them.", "structure": {"cell": {"a": 4.087, "b": 5.29, "c": 9.116}, "sites": [["Sr", "1a", 0, 0, 0], ["Sr", "1g", 0, 0.5, 0.5], ["Rh", "1d", 0.5, 0, 0.5], ["Rh", "4v", 0.5, 0.2542, 0.2496], ["Cu", "1f", 0.5, 0.5, 0], ["Cu", "2q", 0, 0, 0.3326], ["Cu", "2r", 0, 0.5, 0.1656]], "relaxed_in": "r²SCAN", "starting_structure": "a calculated one from the Alexandria database"}, "values": {"magnetic_order": "antiferromagnetic", "kind_of_order_is_decided_in_this_method": true, "net_moment_μB_per_formula_unit": 0.0, "site_moments_μB": {"Rh1": [0.32, -0.32], "Rh2": [0.38, -0.38]}, "list_of_orders": [{"order": "the ground state's order (spins opposed in all of the Rh1–Rh1 pairs at 4.06 Å, all of the Rh2–Rh2 pairs at 4.54 Å and none at 4.57 Å)", "energy_meV_per_magnetic_atom": -9.9}, {"order": "spins opposed in all of the Rh1–Rh1 pairs at 4.06 Å, none of the Rh2–Rh2 pairs at 4.54 Å and none at 4.57 Å", "energy_meV_per_magnetic_atom": -6.2}, {"order": "no moments", "energy_meV_per_magnetic_atom": 0}]}, "ground_state": {"method": "r²SCAN", "program": "dft", "energy_above_hull_meV_per_atom": 18}, "notes_on_the_results": {"notes": ["By their coarse meshes of k-points, the list's energies can be several meV off.", "Spins are parallel out to 2.69 Å, and opposed in all of the Rh1–Rh1 pairs at 4.09 Å and in all of the Rh2–Rh2 pairs at 4.09 Å. The spins form (101) layers 0.9 to 1.9 Å apart, three up and three down. DFT often gives a metal weak moments that the real one lacks, so this one's may not be real.", "This is the lowest state found from 23 collinear starts. The list's distances and energies, per Rh, are from rougher runs with fewer k-points, on the structure relaxed from parallel spins. With the two compared states relaxed and with the full k-points, this state lies 10.0 meV per Rh below the state without moments.", "The ground state leaves out spin–orbit coupling, which is strong on Rh, and can change or remove the moments, and with them the order and any gap."]}}